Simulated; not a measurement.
{"material": "amorphous SiO₂/largely crystalline HfO₂ with an oxide layer of 75% Al and 25% Ho", "family": "dipole layers between amorphous silica and largely crystalline hafnia", "design": {"dopant": "Al", "codopant": "Ho", "share": 25}, "added_cations_1e14_per_cm2": {"Al": 5.44, "Ho": 1.81}, "method": "Learned potentials made this structure. NEP89 quenched the two films, and PET-MAD relaxed them, and then, with every mass set to 25 u, melted the middle of the stack at 5000 K, held it at 3200 K for 4.5 ps, cooled it to 1400 K in 9 ps and then to 100 K, and relaxed it. r²SCAN in our DFT code at 500 eV (PAW, Γ point, dipole correction) then relaxed it for up to 12 steps, towards 0.12 eV/Å. Atoms tagged 0 stayed where the potentials put them, and those tagged 2 moved as one body. The undoped stacks' and crystalline oxides' values were calculated beforehand in our DFT code, with the same PAW files. A threshold shift is the vacuum step of a blank, which is the same stack with a layer of HfO₂, less this stack's. The learned potential is poor for open 4f shells, so it melted Y in place of Ho, and only the DFT relaxation tells the two apart. There Ho is trivalent, with its 4f electrons held in the core, so their levels are left out of the gap.", "check_against_measurements": "This method missed its check: for six elements, differences between mean shifts were 0.32 V off, where 0.25 was allowed and predicting no change gives 0.44. That supports a large change's direction, and not its size. The other quantities are unchecked. Measured with Al alone, in other stacks: +40 mV for each 10¹⁴/cm² (Suarez-Segovia et al., IEEE Electron Device Letters), and +0.12 V for 0.56 nm of its oxide (Zheng et al., IEEE Transactions on Electron Devices, 2022). No measured shift was compared for Ho.", "limits": "There is no silicon channel, gate metal or fixed charge, and the layer was put at the interface by hand. The potentials have no explicit long-range electrostatics. PET-MAD's energies favour large dipoles more than r²SCAN's do, so it probably exaggerates differences between layers. The slab's free faces can set its gap. The melt's height is fixed by an assumed volume for each oxide, which the added thickness mostly repeats.", "note": "This is one small glass. Its step scatters from glass to glass by 0.6 to 1.2 V, depending on the layer, so only the mean of many is a prediction. A state's shares are as our DFT code divides it among the atoms, and another division would give other shares.", "caution": "Some of these results are doubtful; see the notes after them.", "zero_of_the_shifts": "The blank only adds HfO₂ to HfO₂, which should shift nothing, yet its vacuum step lies 0.26 ± 0.05 V from that of the stack with no layer, for an unknown cause. So the zero of these shifts is unsure by about that much, and those from the blank were mostly more negative than the measured ones.", "threshold_shift_of_all_cells_V": {"mean": 0.084, "standard_error": 0.072, "cells": 127, "mean_from_the_stack_with_no_layer": 0.348}, "r2SCAN": {"vacuum_step_hafnia_less_silica_eV": -2.256, "slab_gap_eV": 3.69, "highest_filled_state_shares": {"Si": 0.0, "O": 0.94, "Hf": 0.05, "Al": 0.01, "Ho": 0.0}, "lowest_empty_state_shares": {"Si": 0.0, "O": 0.41, "Hf": 0.58, "Al": 0.0, "Ho": 0.0}, "threshold_shift_V": 0.323, "largest_force_left_eV_per_angstrom": 0.366, "dopants": {"Al": {"effective_coordination_number": 4.09, "oxygen_bond_angstrom": 1.796, "share_of_its_oxygens_on_Si": 0.27, "share_of_its_oxygens_on_Hf": 0.77}, "Ho": {"effective_coordination_number": 3.73, "oxygen_bond_angstrom": 2.119, "share_of_its_oxygens_on_Si": 0.62, "share_of_its_oxygens_on_Hf": 0.5}}, "Si_O_Si_bridges": 43, "oxygens_on_one_Si": 10, "O_O_bonds": 0}, "structure_from_the_learned_potentials": {"cell_angstrom": [10.5, 10.5, 28.0], "elements": "Si O O O O Si Si O O O Si O Si O O Si Si O Si Si O O O O O O O Si O O Si O O O O O O O Si O Si Si O O Si O Si O O O O Si O O O O Si O O O Si O O Si O O Si O O Si Si Si O Hf Hf O O O O O O O O Hf O Hf O O O O O Hf O Hf O Hf O O O O O Hf Hf O O Hf Hf O O O O O Hf Hf O O O O Hf Hf O O O O Hf Hf O O O O Hf Hf O O Hf Hf O Hf Hf O O O Hf O O O Al Ho Al Al O O Ho Al O Al O O Al O O O O O", "tags": "00000101101101110010101010110010110000110110010101101101111000011010010022122212111111222121212112212111221211122211112212211211122222211221221111111111111111111111", "positions_angstrom": [[2.89, 8.423, 5.59], [7.888, 6.806, 5.938], [8.286, 2.009, 6.917], [9.665, 8.575, 5.442], [4.387, 8.602, 5.015], [9.132, 2.186, 12.262], [6.776, 9.222, 8.472], [4.194, 3.337, 9.59], [0.802, 4.638, 12.932], [8.072, 8.752, 7.608], [0.315, 8.557, 10.445], [0.213, 5.464, 10.354], [1.938, 3.24, 6.657], [7.33, 0.017, 9.322], [8.635, 6.006, 13.581], [9.36, 6.126, 9.677], [1.843, 8.073, 8.131], [3.144, 2.26, 6.178], [7.875, 5.156, 12.308], [1.388, 6.0, 6.132], [6.265, 2.117, 10.352], [4.971, 0.527, 5.425], [0.055, 8.097, 11.948], [1.742, 9.541, 5.233], [6.318, 5.189, 12.658], [8.966, 5.626, 8.127], [8.237, 5.832, 10.835], [1.345, 4.802, 14.445], [0.643, 9.047, 7.59], [0.4, 2.81, 6.353], [0.412, 1.174, 9.931], [2.182, 4.626, 5.894], [2.389, 9.266, 12.391], [8.422, 3.634, 12.244], [7.006, 9.18, 5.18], [5.868, 2.868, 5.869], [1.496, 6.551, 7.663], [10.315, 5.756, 5.834], [3.106, 7.818, 12.331], [6.214, 8.204, 9.597], [8.16, 8.385, 6.013], [6.879, 0.687, 10.756], [8.074, 0.944, 11.853], [10.125, 0.452, 5.962], [8.85, 5.644, 6.503], [1.994, 1.614, 9.942], [0.329, 9.528, 6.052], [1.787, 8.208, 9.734], [4.987, 1.571, 7.929], [10.194, 2.145, 11.015], [2.289, 6.481, 11.902], [9.874, 1.693, 6.934], [9.689, 7.717, 9.58], [5.722, 10.192, 11.306], [2.157, 7.042, 5.155], [7.002, 8.157, 12.179], [5.853, 8.554, 11.164], [2.265, 4.06, 10.915], [1.66, 8.791, 15.435], [5.635, 9.435, 7.345], [4.702, 1.822, 6.336], [6.578, 3.609, 8.231], [3.113, 8.473, 7.207], [1.336, 5.234, 11.495], [0.137, 10.155, 10.36], [1.97, 3.516, 8.242], [2.602, 3.103, 9.667], [10.328, 1.296, 8.419], [8.047, 4.34, 6.039], [5.53, 2.654, 9.031], [7.188, 3.207, 6.761], [5.518, 9.542, 5.731], [3.441, 2.085, 21.158], [10.44, 0.614, 22.551], [1.65, 9.106, 17.51], [6.936, 2.084, 21.162], [5.185, 4.572, 22.927], [5.191, 7.013, 22.978], [5.091, 8.189, 19.054], [5.192, 9.821, 22.924], [9.781, 1.983, 13.721], [10.307, 2.595, 17.357], [8.616, 7.455, 19.402], [3.426, 1.213, 19.104], [6.996, 9.045, 17.495], [10.436, 6.677, 18.931], [10.437, 4.612, 20.97], [10.435, 7.336, 21.165], [10.445, 9.864, 20.966], [8.806, 2.773, 19.388], [1.693, 9.819, 22.921], [9.007, 6.148, 15.668], [3.438, 4.613, 20.972], [3.324, 6.418, 18.779], [10.438, 2.087, 21.164], [6.893, 6.985, 18.465], [3.531, 4.678, 17.558], [3.438, 7.334, 21.168], [8.686, 4.572, 22.926], [9.78, 5.305, 17.522], [6.943, 7.332, 21.159], [1.763, 3.738, 17.544], [8.866, 9.633, 16.747], [6.002, 2.346, 13.779], [1.692, 1.76, 22.974], [3.441, 0.614, 22.549], [5.553, 4.09, 17.88], [8.684, 7.016, 22.985], [1.715, 7.909, 19.29], [2.886, 7.265, 17.017], [7.366, 4.891, 18.319], [3.444, 9.858, 20.967], [6.939, 5.866, 22.554], [8.687, 3.202, 21.453], [5.236, 5.814, 18.926], [10.337, 8.015, 17.471], [5.595, 0.692, 16.238], [1.725, 0.154, 19.057], [6.937, 0.616, 22.553], [8.688, 8.452, 21.45], [5.069, 2.826, 19.372], [1.686, 4.568, 22.926], [8.692, 9.825, 22.918], [5.635, 3.821, 15.882], [6.814, 2.104, 15.498], [1.688, 8.45, 21.45], [8.992, 8.273, 15.242], [1.713, 2.69, 19.296], [8.59, 3.745, 15.79], [5.186, 1.765, 22.98], [5.187, 3.204, 21.452], [5.191, 8.45, 21.451], [1.682, 7.011, 22.98], [6.939, 9.862, 20.969], [10.434, 5.864, 22.556], [7.12, 1.341, 19.189], [0.714, 6.178, 15.134], [1.689, 3.202, 21.45], [3.435, 5.864, 22.557], [0.977, 3.536, 15.422], [8.686, 1.765, 22.98], [6.94, 4.61, 20.971], [10.466, 1.23, 18.873], [5.341, 0.409, 19.033], [8.588, 0.925, 15.788], [3.412, 7.762, 13.99], [2.374, 7.057, 15.304], [4.949, 4.165, 13.83], [3.857, 0.822, 16.142], [8.672, 3.78, 17.744], [4.461, 7.813, 11.479], [7.095, 2.512, 17.607], [8.829, 8.233, 13.08], [2.556, 9.555, 14.107], [3.625, 9.987, 17.39], [9.845, 2.447, 15.45], [3.155, 2.067, 17.25], [2.913, 5.205, 14.625], [5.336, 9.552, 17.902], [0.199, 0.016, 17.156], [7.363, 6.624, 16.543], [8.691, 0.209, 18.735], [3.1, 0.566, 14.659], [1.539, 5.36, 18.803]]}, "structure_after_r2SCAN": {"cell_angstrom": [10.5, 10.5, 28.0], "elements": "Si O O O O Si Si O O O Si O Si O O Si Si O Si Si O O O O O O O Si O O Si O O O O O O O Si O Si Si O O Si O Si O O O O Si O O O O Si O O O Si O O Si O O Si O O Si Si Si O Hf Hf O O O O O O O O Hf O Hf O O O O O Hf O Hf O Hf O O O O O Hf Hf O O Hf Hf O O O O O Hf Hf O O O O Hf Hf O O O O Hf Hf O O O O Hf Hf O O Hf Hf O Hf Hf O O O Hf O O O Al Ho Al Al O O Ho Al O Al O O Al O O O O O", "tags": "00000101101101110010101010110010110000110110010101101101111000011010010022122212111111222121212112212111221211122211112212211211122222211221221111111111111111111111", "positions_angstrom": [[2.89, 8.423, 5.59], [7.888, 6.806, 5.938], [8.286, 2.009, 6.917], [9.665, 8.575, 5.442], [4.387, 8.602, 5.015], [9.032, 1.95, 12.095], [6.776, 9.222, 8.472], [4.184, 3.357, 9.555], [0.505, 4.437, 12.674], [8.072, 8.752, 7.608], [0.362, 8.515, 10.506], [0.216, 5.3, 10.158], [1.938, 3.24, 6.657], [7.272, 0.024, 9.286], [8.45, 5.64, 13.5], [9.364, 6.068, 9.656], [1.843, 8.073, 8.131], [3.144, 2.26, 6.178], [7.731, 4.875, 12.196], [1.388, 6.0, 6.132], [6.188, 2.076, 10.34], [4.971, 0.527, 5.425], [0.106, 8.098, 12.03], [1.742, 9.541, 5.233], [6.156, 4.982, 12.383], [8.966, 5.626, 8.127], [8.288, 5.77, 10.886], [1.038, 4.496, 14.193], [0.643, 9.047, 7.59], [0.4, 2.81, 6.353], [0.439, 1.095, 9.886], [2.182, 4.626, 5.894], [2.406, 9.099, 12.076], [8.261, 3.369, 12.085], [7.006, 9.18, 5.18], [5.868, 2.868, 5.869], [1.496, 6.551, 7.663], [10.315, 5.756, 5.834], [3.048, 7.622, 12.119], [6.249, 8.137, 9.546], [8.16, 8.385, 6.013], [6.722, 0.61, 10.708], [7.961, 0.755, 11.74], [10.125, 0.452, 5.962], [8.85, 5.644, 6.503], [2.031, 1.502, 9.859], [0.329, 9.528, 6.052], [1.784, 8.142, 9.728], [4.987, 1.571, 7.929], [10.171, 2.044, 10.942], [2.204, 6.287, 11.72], [9.874, 1.693, 6.934], [9.679, 7.662, 9.71], [5.527, 10.104, 11.15], [2.157, 7.042, 5.155], [6.824, 8.156, 12.168], [5.742, 8.474, 11.068], [2.252, 3.845, 10.952], [1.203, 8.396, 15.055], [5.635, 9.435, 7.345], [4.702, 1.822, 6.336], [6.578, 3.609, 8.231], [3.113, 8.473, 7.207], [1.255, 5.036, 11.352], [0.155, 10.091, 10.329], [1.97, 3.516, 8.242], [2.615, 3.005, 9.622], [10.328, 1.296, 8.419], [8.047, 4.34, 6.039], [5.52, 2.661, 9.014], [7.188, 3.207, 6.761], [5.518, 9.542, 5.731], [2.81, 1.58, 20.749], [9.809, 0.11, 22.142], [1.017, 8.586, 17.1], [6.305, 1.58, 20.753], [4.554, 4.068, 22.518], [4.56, 6.509, 22.569], [4.408, 7.74, 18.828], [4.561, 9.317, 22.515], [9.651, 1.634, 13.526], [9.993, 1.843, 16.878], [8.071, 7.104, 18.975], [2.756, 0.765, 18.694], [6.152, 8.548, 17.056], [9.883, 6.092, 18.655], [9.806, 4.108, 20.562], [9.804, 6.831, 20.756], [9.814, 9.359, 20.557], [8.21, 2.326, 18.918], [1.062, 9.314, 22.513], [8.85, 5.989, 15.545], [2.806, 4.109, 20.563], [2.756, 5.997, 18.458], [9.807, 1.583, 20.755], [6.33, 6.576, 18.117], [2.888, 4.277, 17.191], [2.807, 6.829, 20.759], [8.055, 4.068, 22.517], [9.358, 4.587, 17.297], [6.312, 6.827, 20.75], [1.104, 3.336, 17.26], [7.963, 9.321, 16.278], [5.534, 2.147, 13.26], [1.061, 1.256, 22.565], [2.81, 0.11, 22.14], [4.883, 3.695, 17.412], [8.053, 6.512, 22.576], [1.072, 7.464, 18.928], [2.47, 6.916, 16.71], [6.731, 4.514, 17.905], [2.813, 9.354, 20.558], [6.308, 5.361, 22.146], [8.056, 2.698, 21.044], [4.65, 5.394, 18.496], [9.986, 7.09, 16.962], [4.975, 0.497, 15.697], [1.082, -0.322, 18.575], [6.306, 0.112, 22.144], [8.057, 7.948, 21.041], [4.496, 2.39, 18.962], [1.055, 4.064, 22.517], [8.061, 9.32, 22.509], [5.129, 3.597, 15.403], [6.255, 1.834, 15.005], [1.057, 7.945, 21.041], [8.617, 8.0, 14.913], [1.068, 2.198, 18.958], [8.084, 3.182, 15.517], [4.555, 1.261, 22.572], [4.556, 2.7, 21.044], [4.56, 7.946, 21.042], [1.051, 6.506, 22.571], [6.308, 9.357, 20.56], [9.802, 5.36, 22.147], [6.365, 0.996, 18.734], [0.447, 5.871, 14.86], [1.058, 2.698, 21.042], [2.804, 5.359, 22.149], [0.547, 3.291, 15.168], [8.055, 1.26, 22.571], [6.308, 4.105, 20.562], [9.784, 0.664, 18.468], [4.674, -0.059, 18.655], [7.917, 0.513, 15.316], [3.176, 7.55, 13.786], [2.094, 6.727, 14.966], [4.587, 3.985, 13.32], [3.258, 0.511, 15.766], [7.958, 3.37, 17.359], [4.419, 7.58, 11.305], [6.416, 2.167, 17.171], [8.684, 7.727, 12.791], [2.07, 9.267, 13.772], [3.006, 9.616, 16.982], [9.42, 2.043, 15.178], [2.593, 1.714, 16.923], [2.609, 4.917, 14.288], [4.572, 9.02, 17.621], [-0.669, -0.793, 16.932], [7.128, 6.315, 16.316], [7.879, -0.183, 18.268], [2.336, 0.328, 14.376], [1.025, 4.907, 18.609]]}, "notes_on_the_results": {"known_limit": "Where our DFT code holds a lanthanide's 4f shell in the core, it uses pslibrary's PAW files with an added f projector. That projector was set by agreement with VASP, so a repeat in VASP isn't wholly independent. "}, "run_times": ["melt and quench of 2 cells with the learned potential PET-MAD, 64 runs (164 atoms): 3,241 to 6,886 s each on 4 vCPUs (AMD EPYC, Intel Xeon).", "r²SCAN relaxation in our DFT code, 128 runs (164 atoms): 120 to 968 s each on 16 vCPUs (AMD EPYC, Intel Xeon).", "HSE06 single point in our DFT code, 4 runs (164 atoms): 566 to 756 s each on 16 vCPUs (AMD EPYC, Intel Xeon)."]}